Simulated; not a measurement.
{"property": "XPS core-level shifts at a defect", "host": "zinc-blende GaAs", "formula": "GaAs", "space_group": "F-43m", "defect": "an interstitial O", "symbol": "O_i(-2)", "charge": -2, "series": ["Core-level shifts of O in zinc-blende GaAs", "Core-level shifts of the host's atoms around an interstitial guest in zinc-blende GaAs"], "method": "Every value is calculated by DFT, and not measured, in the plane-wave PAW program VASP 6.6.1. The cell has 216 sites, on a lattice from r²SCAN in our DFT code, with one mean-value k-point, a cutoff of 410 eV, a finer grid for the density than usual and the PAW files As_GW, Ga_GW and O. The Ga that gets a hole has Ga_d_GW instead, whose d shell is in the valence, both with the hole and without, but not in the relaxation or the table of atoms. The start is the lowest state of this charge in an earlier search of many sites, shapes and spins, in r²SCAN and HSE06. Its relaxation is in the meta-GGA r²SCAN, as a closed shell. That state's bonds, charges and core levels are used to choose at most three atoms, within 5.5 Å of the defect. On that structure, r²SCAN, the screened hybrid HSE06 and the GGA PBEsol give each one's binding energy as the difference of two total energies (ΔSCF), without and with a whole core hole. Its electron leaves the cell, the valence electrons relax, and the atoms and the other core electrons are held. The hole has no spin, and there is no spin–orbit coupling. Such an energy holds a constant of the PAW file, so only its shift is given, from a reference in the same supercell. Our own code aligns each cell with the perfect one by its far atoms' core levels, and takes out the potential of a charged defect's images, as Kumagai and Oba's point charges (Phys. Rev. B 89, 195205) in the crystal's calculated static permittivity. Bader charges are from critic2, with the smooth valence density summed in the whole density's basins, so they can differ from all-electron ones. The warm-ups start from neutral atoms' density, which in a charged cell draws a harmless warning from VASP's mixer (BRMIX).", "definitions": "A positive shift is to a higher binding energy. It's that between two peaks of one sample, with one Fermi level, in the limit of few defects. A defect that moves the Fermi level also moves all the peaks together, which isn't counted. A charged defect's own potential is counted, with no screening by free carriers or by a nearby defect of the other sign. The initial-state part is from the Kohn–Sham core level in the ground state, and the screening part is the rest, which is negative where the electrons screen the hole better than at the reference. The final state is the one that an SCF with a closed shell reached, and there are no satellites, widths or intensities. Few atoms lie beside a dilute defect, so a shift doesn't show that its peak could be seen. A small v is a vacancy.", "lab_check": "This method missed its lab check, whose mark was a mean miss of 25%. On 36 shifts of a host's atom with one or two known bonds changed, r²SCAN's mean miss was 0.63 eV, or 56% of the measured shifts' mean size (59% in HSE06 and 52% in PBEsol). Of the 34 that were measured at 0.3 eV or more, it gave 33 the right sign and 1 almost no shift, but it gave the smaller shift of Si–H in silicon the wrong sign. All are lines of O, C, Si, Ge or As, so no metal's line was checked, and none was measured at a lone defect in a bulk crystal. They are of the same bond at a surface, at an interface or in a film, where its strain, screening and charge differ. Our shift was too large in 13 of the 14 where our defect was charged (mostly O–H), and too small in 15 of the 22 where it was neutral. On 6 shifts between two forms of a guest, mostly in heavily doped or implanted samples, r²SCAN's mean miss was 2.55 eV (89%), with every sign right. Most of that miss is from two shifts in SiO₂ between forms of opposite charge, which it made about 2.5 times too large.", "known_error": "In our tests in r²SCAN, a cell about twice as large moved 35 shifts at 16 charged defects by a mean 0.02 eV (1.5% of their mean size) and at most 0.08, and 12 shifts at 6 neutral ones by a mean 0.04 eV (6%) and at most 0.15, at a deep defect in silicon. A cutoff of 600 eV with harder PAW files for the light elements moved 20 shifts by a mean 0.01 eV (0.7%). Like atoms' core levels in the perfect cells differ by up to 0.04 eV, and mostly by under 0.01, so a shift of under 0.1 eV means little. Searching 47 defects again, with three times the random moves, found a state that was over 0.1 eV lower at 5 of their 154 stable charges (3%), all in oxides.", "notes": ["With one k-point, atoms that should be alike beside a deep defect in silicon can differ in their places and shifts, and the most shifted of them is the one given. This host's narrow gap probably gives it the same error.", "This PAW file for As freezes the shallow 3d shell that holds the hole, which can put its shifts off, above all beside O or F. "], "lines": [{"line": "O 1s", "atom": "O1", "which": "the defect's own O", "neighbours_in_r²SCAN": "4 Ga at 2.06 Å", "Bader_charge_in_r²SCAN_e": -1.22, "against": "the line of O_As(+1) in the same crystal", "note": "With the hole in the reference the far atoms feel only part of the charge that they do of a hole in the perfect crystal (73% in PBEsol). So some charge may have fallen towards that hole, or another final state may lie close by, and this shift is less sure.", "shift_eV": {"r²SCAN": -2.42, "HSE06": -2.46, "PBEsol": -2.12}, "agreement_between_methods": "The three methods agree on the sign. They span 0.34 eV, or 15% of their mean size.", "parts_in_r²SCAN_eV": {"initial_state": -2.48, "screening": 0.06}, "alignment_and_images_included_in_r²SCAN_eV": -0.45, "reference_sites_in_r²SCAN": [{"neighbours": "3 Ga at 2.02 Å", "Bader_charge_e": -1.17}]}, {"line": "Ga 2p", "atom": "Ga3", "which": "the Ga whose bonds the defect changes most, or one of several such, which is on or near a site of its own, 2.1 Å from the nearest part of the defect", "neighbours_in_r²SCAN": "1 O at 2.06 Å and 4 As at 2.45 to 2.70 Å", "Bader_charge_in_r²SCAN_e": 0.88, "against": "the line of Ga in the perfect crystal", "shift_eV": {"r²SCAN": -0.77, "HSE06": -0.78, "PBEsol": -0.73}, "agreement_between_methods": "The three methods agree on the sign. They span 0.05 eV, or 7% of their mean size.", "parts_in_r²SCAN_eV": {"initial_state": -0.89, "screening": 0.12}, "alignment_and_images_included_in_r²SCAN_eV": -0.32, "reference_sites_in_r²SCAN": [{"neighbours": "4 As at 2.45 Å", "Bader_charge_e": 0.67}]}, {"line": "As 3d", "atom": "As7", "which": "of the As at and around the defect, the one with the largest initial-state shift, which is on or near a site of its own, 3.0 Å from the nearest part of the defect", "neighbours_in_r²SCAN": "4 Ga at 2.42 to 2.45 Å and 1 O at 2.97 Å", "Bader_charge_in_r²SCAN_e": -0.67, "against": "the line of As in the perfect crystal", "shift_eV": {"r²SCAN": -0.69, "HSE06": -0.7, "PBEsol": -0.64}, "agreement_between_methods": "The three methods agree on the sign. They span 0.06 eV, or 9% of their mean size.", "parts_in_r²SCAN_eV": {"initial_state": -0.7, "screening": 0.01}, "alignment_and_images_included_in_r²SCAN_eV": -0.31, "reference_sites_in_r²SCAN": [{"neighbours": "4 Ga at 2.45 Å", "Bader_charge_e": -0.67}]}], "structure_in_r²SCAN": {"shape": "One O lies between the sites, with 4 Ga at 2.06 Å.", "largest_force_eV_per_Å": 0.03, "triplet_above_the_closed_shell_at_this_structure_and_k_point_eV": 1.52, "references": {"O_As(+1)": "One O lies 0.49 Å from a 4-fold site of As, with 3 Ga at 2.02 Å."}, "primitive_cell_Å": ["2.8340 -2.8341 0.0000", "-2.8340 0.0000 -2.8340", "2.8340 2.8341 0.0000"], "supercell_matrix": [[3, 6, 3], [3, 0, 3], [3, 0, -3]], "nearest_image_Å": 17}, "run_times": ["r²SCAN relaxation in VASP, with core levels and a triplet's single point, 2 runs (216 to 217 atoms): 1,511 to 3,541 s each on 16 vCPUs (AMD EPYC).", "r²SCAN relaxation of the perfect cell in VASP, with core levels (216 atoms): 655 s on 16 vCPUs (AMD EPYC).", "r²SCAN single point in VASP, and its Bader charges in critic2, 3 runs (216 to 217 atoms): 820 to 1,093 s each on 16 vCPUs (AMD EPYC).", "r²SCAN single points without a core hole and with each, in VASP, from a semilocal warm-up, 5 runs (216 to 217 atoms): 730 to 1,889 s each on 16 vCPUs (AMD EPYC, Intel Xeon).", "HSE06 single point without a core hole, in VASP, from a semilocal warm-up, 5 runs (216 to 217 atoms): 1,531 to 3,657 s each on 16 vCPUs (AMD EPYC, Intel Xeon).", "HSE06 single point with a core hole, in VASP, from a semilocal warm-up, 6 runs (216 to 217 atoms): 1,613 to 2,544 s each on 16 vCPUs (AMD EPYC, Intel Xeon).", "PBEsol single points without a core hole and with each, in VASP, from a semilocal warm-up, 5 runs (216 to 217 atoms): 564 to 1,267 s each on 16 vCPUs (AMD EPYC).", "PBEsol single point without a core hole, in VASP, from a semilocal warm-up (216 atoms): 140 s on 16 vCPUs (Intel Xeon)."]}